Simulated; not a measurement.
{"formula": "Pr2ZrSe5", "space_group": "Pnma", "property": "Bader charges", "method": {"name": "r²SCAN, with Bader's analysis of the density", "program": "our DFT code", "known_error": "In our tests on ten compounds of lanthanides with 4f in the core, our DFT code's charge on the lanthanide was 0.03 to 0.08 e higher than VASP's, and no other element's differed by more."}, "notes": ["Sites are numbered by element in the order of the structure's list, and are given only where an element's atoms differ by 0.05 e or more.", "A Bader charge is not an oxidation state: in a salt it's usually smaller, and in an alloy it also counts how the atoms share the space.", "Our own script averages the atoms' charges, and gives any maximum of the density on a bond between two like atoms of a non-metal or metalloid to those atoms.", "The remaining notes are on the crystal's structure and ground state.", "Pr is calculated as trivalent, with its 4f electrons held in the core, so their moment and levels are left out. Its PAW file is pslibrary's, regenerated with an added f projector that was set by agreement with VASP."], "structure": {"cell": {"a": 12.275, "b": 8.377, "c": 7.776}, "sites": [["Pr", "8d", 0.1771, 0.0024, 0.0338], ["Zr", "4c", 0.4926, 0.25, 0.077], ["Se", "4c", 0.2062, 0.25, 0.321], ["Se", "4c", 0.3176, 0.25, 0.8412], ["Se", "4c", 0.4953, 0.25, 0.4441], ["Se", "8d", 0.0859, 0.0364, 0.6647]], "relaxed_in": "r²SCAN", "starting_structure": "a calculated one from the Materials Project"}, "values": {"mean_charges_e": {"Pr": 1.89, "Zr": 2.04, "Se": -1.16}, "charges_of_unlike_sites_e": {"Se1": -1.21, "Se2": -1.22, "Se3": -1.18, "Se4": -1.1}, "mean_basin_volumes_Å3": {"Pr": 20.0, "Zr": 13.7, "Se": 29.2}}, "ground_state": {"method": "r²SCAN", "program": "our DFT code", "energy_above_hull_meV_per_atom": 0, "magnetic_order_without_4f_moments": "none"}, "notes_on_the_results": {"notes": ["The remaining notes are on the crystal's structure and ground state.", "At its size, the gap in r²SCAN is typically 20 to 40% too narrow, by our tests, and can be under half the real one."]}, "run_times": {"this_property": ["Our DFT code, r²SCAN single point with Bader charges (32 atoms, 75 k-points): 42 s on 16 vCPUs (AMD EPYC)."]}}